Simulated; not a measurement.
{"formula": "KMnOsO6", "space_group": "P312", "property": "orbital make-up of the electronic states", "method": {"name": "r²SCAN, with Löwdin's projections of the states", "program": "our DFT code", "known_error": "In our tests on 61 crystals, our DFT code and VASP agreed within 0.05 eV on a centre and 1 point on a share nine times in ten, but another choice of orbitals often changes a share by 10 to 60% of itself, and typically moves a centre by 0.1 eV, or by 0.3 for an early metal's d and 0.7 for a metal's p."}, "notes": ["Our DFT code projects the states on free atoms' orbitals, made orthogonal by Löwdin's method, and our own script averages over energy, so counts and shares are approximate.", "A shell's centre is the mean energy of the middle 80% of its filled states, over all its element's atoms, and its marks are the means around their 10% and 90% points. Its count includes its share of the bonds, so a formally empty shell has one too.", "What a shell has below the lowest energy that is counted, as in the 2s bands of N, O and F, is left out, so its count can be short.", "Energies are from the valence-band top, and states are counted down to −12 eV, or −17 for K 3p. A shell may have gaps between its marks, so its centre is a mean and needn't be a level. Weight in a distant band can pull a mark far out, and the centre too.", "The shares of the highest filled and the lowest empty state are means over any states that are degenerate with them. Those within 0.3 eV can differ, since a flatter band nearby can outweigh that state.", "The rest of the states lies in shells that aren't named, such as most elements' outer s, or in no orbital, as between the atoms. Most metals' empty p shells aren't projected on, so their neighbours' counts and shares take in part of that weight.", "These states are calculated without spin–orbit coupling, which would split Os 5d.", "The remaining notes are on the crystal's structure and ground state.", "With spin–orbit coupling a gap in r²SCAN is usually too narrow, so it needn't be nearer the real one than the gap without.", "The magnetic orders were compared without spin–orbit coupling, which is strong on Os, and can change which is lowest.", "r²SCAN can choose the wrong magnetic order, or give one to a crystal that really has none."], "caution": "The crystal's structure or ground state is in some doubt; see the notes after the results.", "values": {"filled_shells": {"K 3p": {"electrons_per_atom": 6.0, "centre_eV": -11.93, "lower_mark_eV": -12.0, "upper_mark_eV": -11.9}, "Mn 3d": {"electrons_per_atom": 4.8, "centre_eV": -3.92, "lower_mark_eV": -6.7, "upper_mark_eV": -1.4}, "Os 5d": {"electrons_per_atom": 4.8, "centre_eV": -6.03, "lower_mark_eV": -7.2, "upper_mark_eV": -1.5}, "O 2p": {"electrons_per_atom": 4.8, "centre_eV": -3.73, "lower_mark_eV": -6.8, "upper_mark_eV": -1.7}}, "shares_within_0.3_eV_of_the_valence_band_top_percent": {"O 2p": 51, "Os 5d": 40, "Mn 3d": 5, "the rest": 4}, "shares_within_0.3_eV_of_the_conduction_band_bottom_percent": {"O 2p": 42, "Os 5d": 41, "Mn 3d": 14, "the rest": 3}, "shares_of_the_highest_filled_state_percent": {"O 2p": 52, "Os 5d": 40, "Mn 3d": 5, "the rest": 3}, "shares_of_the_lowest_empty_state_percent": {"Os 5d": 43, "O 2p": 36, "Mn 3d": 18, "the rest": 4}}, "structure": {"cell": {"a": 5.065, "c": 5.887}, "sites": [["K", "1a", 0, 0, 0], ["Mn", "1d", "1/3", "2/3", 0.5], ["Os", "1f", "2/3", "1/3", 0.5], ["O", "6l", 0.3954, 0, 0.6794]], "relaxed_in": "r²SCAN", "starting_structure": "a calculated one from the Alexandria database"}, "ground_state": {"method": "r²SCAN", "program": "our DFT code", "energy_above_hull_meV_per_atom": 70, "magnetic_order": "antiferromagnetic"}, "notes_on_the_results": {"notes": ["The highest energy at which K 3p holds most of the states is −11.82 eV, and the next band begins 4.50 eV above that.", "The remaining notes are on the crystal's structure and ground state.", "In its magnetic order, a distortion shifts atoms by up to 0.06 Å, which is averaged out in the structure that is given.", "The ground state's band edges weren't searched for again with spin–orbit coupling, so its gap with that may be too wide.", "Without a U, the gap in r²SCAN of a compound with moments on an open d shell can be several times too narrow."]}, "run_times": {"this_property": ["Our DFT code, r²SCAN single point with density of states (36 atoms, 4×4×4 k-mesh, 384-point k-mesh for the density of states, spin-polarised): 4.4 min on 16 vCPUs (AMD EPYC)."]}}